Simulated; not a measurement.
{"molecule": "Nb(NtBu)", "what": "The cross section and rate for the ionisation of (tert-butylimido)niobium by electrons, with its polarisability, in the gas", "formula": "C4H9NNb", "ligands": {"NtBu": "tert-butylimido"}, "about": "Each species is calculated as one molecule in vacuum, in its lowest form found. Molecules are chosen to fill series, and some have never been made.", "series": ["The ions of M(NtBu), in the gas", "The ions of NbX (X doubly bound), in the gas", "The ions of Nb(NtBu)Hₙ, in the gas", "The ions of Nb(NtBu)Fₙ, in the gas", "The ions of Nb(NtBu)Clₙ, in the gas", "The ions of Nb(NtBu)Brₙ, in the gas", "The ions of Nb(NtBu)(NEt2)ₙ, in the gas", "The ions of Nb(NtBu)(OH)ₙ, in the gas"], "method": {"structure": "The lowest form found of the neutral, a quartet, from starts that the learned potential OrbMol-v2 proposed. It was relaxed in ωB97X-D3(BJ), in PySCF.", "cross_section": "The binary-encounter-Bethe (BEB) model of Kim and Rudd (Phys. Rev. A 50, 3954), a formula with no fitted constant, on the binding and kinetic energies of Hartree–Fock orbitals from PySCF 2.15.1. Those are in def2-TZVP. The level with the largest share (100%) of the orbital that ωB97X-D3(BJ)'s ion lacks is moved to ωB97M-V's vertical ionisation energy, as is any that lies above that, and the others keep Hartree–Fock's energies, which are often too deep. The rates depend strongly on those levels, so they're rougher than the peak. It's the total over all the ions that a collision gives, but leaves out excitation followed by autoionisation. Orbitals of like energies are listed together. Atoms beyond Ne have that basis uncontracted, and SBKJC core potentials, after Huo and Kim (Chem. Phys. Lett. 319, 576). Ionisation from those cores is left out.", "on_G₀W₀'s_levels": "The same sum, on ωB97X-D3(BJ)'s orbitals in that basis, with their binding energies from PySCF's G₀W₀ (density-fitted, by analytic continuation), and with no level moved. Each estimates a band of the photoelectron spectrum, without spin–orbit coupling, though beyond about 20 eV a real band often breaks up into satellites. Levels that DFT puts deeper than 40 eV only keep DFT's energies, and are marked so. A level's make-up is Löwdin's, in the free atoms' orbitals. Each spin has levels of its own, which only roughly stand for the ion's multiplets.", "dipole_and_polarisability": "ωB97M-V without its VV10 term, in PySCF, with all electrons in x2c-TZVPPall and diffuse functions. The polarisability is the electronic part alone, from the dipole in small static fields."}, "checks_against_measurements": ["On 1 measured peak cross section of a transition metal's compound, BEB on Hartree–Fock's levels is off by 0.30 Å² (2.0%), but that is too few to judge. BEB on G₀W₀'s levels is off by 9.7%.", "The rates, and the cross sections away from the peak, aren't checked.", "On 23 measured first photoelectron bands of transition metals' compounds (mostly closed shells), G₀W₀ is off by a mean of 0.25 eV (2.6%) and at most 0.7 eV, which passes the limit of 5% that was set beforehand. Their deeper levels aren't checked.", "On 16 measured polarisabilities (of hydrides, halides, three metallocenes and OsO4), ωB97M-V is off by a mean of 0.31 Å³ (3.6%), which passes the limit of 6% that was set beforehand, as do its trends. It had no case like this one, so this counts as unchecked."], "doubts": ["Some of these results are doubtful; see the notes after them."], "vertical_ionisation_energy_eV": {"ωB97M-V": 6.27, "PBE0-D3(BJ)": 6.48, "r²SCAN-D4": 6.48, "B2GP-PLYP-D3(BJ)": 6.43, "CCSD(T)": 6.46}, "Hartree–Fock_orbitals_[binding_eV,kinetic_eV,electrons]": [[6.5, 12.5, 1, "moved to the ionisation energy"], [8.2, 43.4, 2], [9.0, 37.9, 2], [10.6, 44.1, 2], [12.6, 33.4, 2], [13.0, 33.6, 2], [13.0, 42.5, 2], [13.6, 28.4, 2], [14.5, 26.9, 4], [16.1, 26.9, 4], [16.2, 32.3, 2], [19.2, 41.3, 2], [25.0, 34.7, 4], [25.1, 47.5, 1], [26.5, 47.8, 1], [30.4, 39.4, 1], [31.3, 44.3, 1], [41.2, 46.3, 2], [44.0, 44.2, 1], [46.4, 44.2, 3], [71.8, 30.9, 1], [75.0, 30.2, 1], [305.2, 435.9, 8], [422.0, 601.9, 2]], "BEB_cross_section_Å²": {"8 eV": 0.605, "10 eV": 1.68, "12 eV": 2.92, "15 eV": 5.07, "20 eV": 9.15, "30 eV": 14.5, "50 eV": 18.5, "70 eV": 19.1, "100 eV": 18.3, "200 eV": 14.3, "500 eV": 8.31, "1000 eV": 5.02}, "its_peak": {"eV": 68, "Å²": 19.1}, "BEB_rate_coefficient_for_Maxwellian_electrons_m³_per_s": {"kT = 2 eV": {"value": 2e-15, "with_the_methods'_highest_and_lowest_ionisation_energies": [1.8e-15, 2e-15]}, "kT = 3 eV": {"value": 9.2e-15, "with_the_methods'_highest_and_lowest_ionisation_energies": [8.6e-15, 9.2e-15]}, "kT = 5 eV": {"value": 4e-14, "with_the_methods'_highest_and_lowest_ionisation_energies": [3.9e-14, 4e-14]}, "kT = 10 eV": {"value": 1.6e-13, "with_the_methods'_highest_and_lowest_ionisation_energies": [1.6e-13, 1.6e-13]}}, "on_G₀W₀'s_levels": {"G₀W₀_levels_[binding_eV,kinetic_eV,electrons,make-up]": [[6.5, 42.8, 2, "99% Nb 4d"], [6.6, 14.3, 1, "79% Nb 5s"], [9.0, 42.6, 4, "55% N 2p, 26% Nb 4d"], [11.9, 33.9, 4, "64% C 2p, 27% H 1s"], [11.9, 43.6, 2, "38% C 2p, 31% N 2p"], [12.8, 29.1, 2, "57% C 2p, 42% H 1s"], [13.6, 27.3, 4, "58% C 2p, 35% H 1s"], [14.9, 27.4, 4, "66% C 2p, 24% H 1s"], [14.9, 33.9, 2, "46% C 2p, 22% H 1s"], [17.1, 41.7, 2, "35% C 2p, 22% H 1s"], [22.0, 35.6, 4, "48% C 2s, 32% H 1s"], [22.1, 48.4, 2, "33% N 2s, 23% C 2p"], [26.1, 41.8, 2, "50% C 2s"], [37.5, 45.8, 2, "99% Nb 4p"], [40.4, 44.7, 3, "97% Nb 4p", "DFT's"], [41.1, 44.3, 1, "93% Nb 4p", "DFT's"], [64.2, 30.9, 1, "97% Nb 4s", "DFT's"], [65.6, 30.8, 1, "97% Nb 4s", "DFT's"], [279.3, 435.5, 8, "99% C 1s", "DFT's"], [390.8, 601.3, 2, "100% N 1s", "DFT's"]], "BEB_cross_section_Å²": {"8 eV": 0.865, "10 eV": 2.27, "12 eV": 3.77, "15 eV": 6.6, "20 eV": 11.4, "30 eV": 17.4, "50 eV": 21.5, "70 eV": 22.0, "100 eV": 21.0, "200 eV": 16.2, "500 eV": 9.34, "1000 eV": 5.62}, "its_peak": {"eV": 66, "Å²": 22.1}, "BEB_rate_coefficient_for_Maxwellian_electrons_m³_per_s": {"kT = 2 eV": 2.6e-15, "kT = 3 eV": 1.2e-14, "kT = 5 eV": 5.1e-14, "kT = 10 eV": 1.9e-13}, "agreement": "Its first level, at 6.45 eV, is 3% above ωB97M-V's vertical ionisation energy without its spin–orbit shift. Its peak is 16% above that on Hartree–Fock's levels, and its rate at kT = 3 eV is 29% above theirs."}, "in_ωB97M-V": {"dipole_moment_D": 2.29, "mean_polarisability_Å³": 24.1}, "atoms_in_ωB97X-D3(BJ)_Å": "Nb 0.000 0.000 0.000; C -1.385 3.686 0.329; C -1.233 2.788 -0.907; C -2.604 2.535 -1.550; C -0.283 3.440 -1.922; N -0.672 1.520 -0.494; H -1.811 4.665 0.054; H -0.406 3.851 0.804; H -2.049 3.210 1.067; H -3.064 3.482 -1.879; H -3.279 2.049 -0.830; H -2.499 1.874 -2.425; H -0.156 2.788 -2.799; H 0.707 3.603 -1.468; H -0.678 4.412 -2.261", "notes_on_the_results": {"doubts": ["In the reference determinant of B2GP-PLYP-D3(BJ), Nb(NtBu)⁺ at the neutral's structure is a mixture of spins (⟨S²⟩ is 2.21, against 2.00 for a pure triplet), which makes B2GP-PLYP-D3(BJ) less sure."]}, "run_times": ["ωB97X-D3(BJ) relaxations of a neutral species, with its vibrations, and its single points in four functionals and with spin–orbit coupling, and its ions at that structure, its Hartree–Fock orbitals and its dipole in small fields, in PySCF (15 atoms): 1,396 s on 8 vCPUs (AMD EPYC).", "ωB97X-D3(BJ) single points of a neutral and its cation, with the neutral's Hartree–Fock orbitals and G0W0 levels, in PySCF (15 atoms): 409 s on 8 vCPUs (AMD EPYC)."]}